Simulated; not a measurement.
{"formula": "La2YBi3", "space_group": "I4/mmm", "property": "electric field gradients and quadrupole couplings", "method": {"name": "r²SCAN+rVV10", "program": "dft", "known_error": "In our tests on 74 crystals, 83 quadrupole couplings of various elements lay typically 10% from the measured ones, and within 25% four times in five, though small ones can be far off."}, "notes": ["The gradients are for atoms at rest. Vzz is the tensor's principal value of largest size. A coupling is the size of eQVzz/h, for the isotope's tabulated quadrupole moment Q (Stone, IAEA, INDC(NDS)-0833, 2021, and for Bi arXiv:2503.19488). A site's number counts its element's sites in the structure's order. The gradients are calculated with harder PAW data than usual, which can change the gradients at elements other than Bi by about a tenth.", "Spin–orbit coupling is left out, which can move the gradients at and beside Bi. In our tests it moved some heavy elements' by next to nothing, and Bi's in Bi₂Se₃ by over half."], "caution": "Some of these results are doubtful; see the notes after them.", "values": {"sites": {"La": {"Vzz_1e21_V_per_m2": 1.32, "asymmetry": 0.0, "isotope": "139La", "quadrupole_coupling_size_MHz": 6.59, "highest_NQR_line_MHz": 1.41}, "Y": {"Vzz_1e21_V_per_m2": -2.32, "asymmetry": 0.0}, "Bi1": {"Vzz_1e21_V_per_m2": -15.9, "asymmetry": 0.0, "Vzz_axis": "along c (towards a neighbouring La)", "isotope": "209Bi", "quadrupole_coupling_size_MHz": 162, "highest_NQR_line_MHz": 27.0}, "Bi2": {"Vzz_1e21_V_per_m2": 5.96, "asymmetry": 0.0, "Vzz_axis": "along c (along its bonds to La and Y)", "isotope": "209Bi", "quadrupole_coupling_size_MHz": 60.8, "highest_NQR_line_MHz": 10.1}}}, "structure": {"cell": {"a": 4.618, "c": 19.525}, "sites": [["La", "4e", 0, 0, 0.3337], ["Y", "2a", 0, 0, 0], ["Bi", "2b", 0, 0, 0.5], ["Bi", "4e", 0, 0, 0.1632]], "relaxed_in": "r²SCAN+rVV10", "starting_structure": "a calculated one from the Alexandria database"}, "ground_state": {"method": "r²SCAN+rVV10", "program": "dft", "energy_above_hull_meV_per_atom": 22, "magnetic_order": "none"}, "notes_on_the_results": {"notes": ["By Löwdin's projections, Bi1's p orbital along the axis of Vzz holds 1.30 electrons, and the two across it 1.33 each on average; Bi2's p orbital along the axis of Vzz holds 1.31 electrons, and the two across it 1.29 each on average. These counts move charge from anions to cations, so they compare only between sites with like neighbours, and to about 0.03 electron. In our tests an imbalance of under 0.2 electron followed the gradient poorly.", "At La and Y, a coarser mesh of k-points may change the gradient by up to a quarter, or by 0.04 × 10²¹ V/m² where it is small.", "The remaining notes are on the crystal's structure and ground state.", "Another structure of this formula, one from OQMD in space group P-3m1, lies 16 meV per atom below the crystal.", "Spin–orbit coupling takes the ground state's density of states at the Fermi level from 0.10 to 0.16 per eV per atom."]}, "run_times": {"this_property": ["r²SCAN+rVV10 single point with electric field gradients, 2 runs (6 atoms, 800 eV cutoff): 35 s (1,125 k-points) and 46 s (1,944 k-points) on 16 vCPUs (Intel Xeon).", "r²SCAN+rVV10 single point (6 atoms, 512 k-points): 41 s on 4 vCPUs (Intel Xeon).", "Together these used 24 vCPU-minutes."]}}